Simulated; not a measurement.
{"formula": "Ti3Rh4Au", "space_group": "R-3m", "property": "electric field gradients and quadrupole couplings", "method": {"name": "r²SCAN", "program": "dft", "known_error": "These runs use's own PAW data, which differ from the ground state's."}, "notes": ["The gradients are for atoms at rest. Vzz is the tensor's principal value of largest size. A coupling is the size of eQVzz/h, for the isotope's tabulated quadrupole moment Q (Stone, IAEA, INDC(NDS)-0833, 2021). A site's number counts its element's sites in the structure's order.", "Spin–orbit coupling is left out, which can move the gradients at and beside Au. In our tests it moved some heavy elements' by next to nothing, and Bi's in Bi₂Se₃ by over half."], "structure": {"cell": {"a": 4.367, "c": 21.577}, "sites": [["Ti", "3a", 0, 0, 0], ["Ti", "6c", 0, 0, 0.2424], ["Rh", "6c", 0, 0, 0.1129], ["Rh", "6c", 0, 0, 0.3682], ["Au", "3b", 0, 0, 0.5]], "relaxed_in": "r²SCAN", "starting_structure": "a guess, made by putting other elements into another crystal's structure, and relaxing or resizing it with learned potentials"}, "values": {"sites": {"Ti1": {"Vzz_1e21_V_per_m2": -0.51, "asymmetry": 0.0, "isotope": "49Ti", "quadrupole_coupling_size_MHz": 3.06, "highest_NQR_line_MHz": 0.656}, "Ti2": {"Vzz_1e21_V_per_m2": 1.33, "asymmetry": 0.0, "isotope": "49Ti", "quadrupole_coupling_size_MHz": 7.95, "highest_NQR_line_MHz": 1.7}, "Rh1": {"Vzz_1e21_V_per_m2": 8.73, "asymmetry": 0.0}, "Rh2": {"Vzz_1e21_V_per_m2": -3.3, "asymmetry": 0.0}, "Au": {"Vzz_1e21_V_per_m2": 0.59, "asymmetry": 0.0, "Vzz_axis": "along c (towards a neighbouring Rh)", "isotope": "197Au", "quadrupole_coupling_size_MHz": 7.75, "highest_NQR_line_MHz": 3.88}}}, "ground_state": {"method": "r²SCAN", "program": "dft", "energy_above_hull_meV_per_atom": 21, "magnetic_order": "none"}, "notes_on_the_results": {"notes": ["By Löwdin's projections in the DFT code, Au's d orbitals hold 9.62 electrons, and dxy + dx²−y² − (dxz + dyz)/2 − dz² is −0.02, with z along the axis of Vzz. These counts move charge from anions to cations, so they compare only between sites with like neighbours, and to about 0.03 electron. A positive imbalance makes Vzz more positive, but uneven p orbitals, which aren't counted, often outweigh it.", "The gradient at Au is less sure than the known error says. Those of linear gold(I) were 11 to 38% too small, and those of square-planar gold(III) up to 1.9 mm/s off, most of all where the measured one is near zero.", "At Ti1, Ti2, Rh1 and Rh2, a coarser mesh of k-points may change the gradient by up to a quarter, or by 0.04 × 10²¹ V/m² where it is small."]}, "run_times": {"this_property": ["r²SCAN single point with electric field gradients (8 atoms, 4,000 k-points): 2.0 min on 4 vCPUs (Intel Xeon).", "r²SCAN single point with electric field gradients on a coarser k-mesh as a check (8 atoms, 1,728 k-points): 29 s on 4 vCPUs (Intel Xeon).", "r²SCAN single point (8 atoms, 864 k-points): 27 s on 4 vCPUs (AMD EPYC).", "Together these used 12 vCPU-minutes."]}}